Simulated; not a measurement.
{"formula": "YCoB", "space_group": "P4/nmm", "property": "orbital make-up of the electronic states", "method": {"name": "r²SCAN+rVV10, with Löwdin's projections of the states", "program": "our DFT code", "known_error": "In our tests on 61 crystals, our DFT code and VASP agreed within 0.05 eV on a centre and 1 point on a share nine times in ten, but another choice of orbitals often changes a share by 10 to 60% of itself, and typically moves a centre by 0.1 eV, or by 0.3 for an early metal's d and 0.7 for a metal's p."}, "notes": ["Our DFT code projects the states on free atoms' orbitals, made orthogonal by Löwdin's method, and our own script averages over energy, so counts and shares are approximate.", "A shell's centre is the mean energy of the middle 80% of its filled states, over all its element's atoms, and its marks are the means around their 10% and 90% points. Its count includes its share of the bonds, so a formally empty shell has one too.", "Energies are from the Fermi level, and states are counted down to −12 eV, or −17 for Y 4d and B 2p. A shell may have gaps between its marks, so its centre is a mean and needn't be a level. Weight in a distant band can pull a mark far out, and the centre too.", "Densities of states are of both spins, and are converged to about 5%, except beside narrow peaks and in dips. Those at the Fermi level are averaged over about 0.1 eV, so beside a steep edge they take in its tail.", "The rest of the states lies in shells that aren't named, such as most elements' outer s, or in no orbital, as between the atoms. Most metals' empty p shells aren't projected on, so their neighbours' counts and shares take in part of that weight.", "The d shell of Y is wide enough to take in part of the neighbours' states, so its weight in the filled states and at the Fermi level can be too high."], "values": {"filled_shells": {"Y 4d": {"electrons_per_atom": 2.0, "centre_eV": -1.94, "lower_mark_eV": -6.3, "upper_mark_eV": -0.2}, "Co 3d": {"electrons_per_atom": 7.8, "centre_eV": -2.31, "lower_mark_eV": -4.6, "upper_mark_eV": -0.8}, "B 2p": {"electrons_per_atom": 2.6, "centre_eV": -3.32, "lower_mark_eV": -5.3, "upper_mark_eV": -1.0}}, "states_at_the_fermi_level_per_eV_per_atom": 0.43, "mean_states_per_eV_per_atom_in_ranges_from_the_fermi_level": {"−1.5 to 0 eV": 1.01, "−0.3 to 0 eV": 0.58, "0 to 0.3 eV": 0.45, "0 to 1.5 eV": 0.63}, "shares_at_the_fermi_level_percent": {"Y 4d": 53, "Co 3d": 28, "B 2p": 11, "the rest": 8}, "states_at_the_fermi_level_per_eV_per_atom_of_its_element": {"Y 4d": 0.69, "Co 3d": 0.36, "B 2p": 0.15}}, "structure": {"origin_choice": 2, "cell": {"a": 3.514, "c": 7.585}, "sites": [["Y", "2c", 0.25, 0.25, 0.2992], ["Co", "2a", 0.75, 0.25, 0], ["B", "2c", 0.25, 0.25, 0.8752]], "relaxed_in": "r²SCAN+rVV10", "starting_structure": "a calculated one from the Alexandria database"}, "ground_state": {"method": "r²SCAN+rVV10", "program": "our DFT code", "energy_above_hull_meV_per_atom": 0, "magnetic_order": "none"}, "notes_on_the_results": {"notes": ["Within 1.5 eV of the Fermi level the density of states, per eV and atom and averaged over about 0.1 eV, is highest (1.85) at the lower end of that range. Within 1.5 eV of the Fermi level it is lowest (0.31) at +0.80 eV."]}, "run_times": {"this_property": ["Our DFT code, r²SCAN+rVV10 single point with density of states (6 atoms, 500 k-points, 3,249-point k-mesh for the density of states): 10 s on 16 vCPUs (AMD EPYC)."]}}